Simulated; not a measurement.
{"formula": "CaAl2", "space_group": "Fd-3m", "property": "optical response and colour of a metal", "method": {"name": "r²SCAN", "program": "dft", "known_error": "In our tests on 21 metals, its reflectance near 633 nm missed the measured one by 4 percentage points in the median, but by 19 to 28 in copper, TiN and AuAl₂, and in an earlier test by 38 in VN."}, "notes": ["The spectrum is that of independent particles, without local fields or spin–orbit coupling. The free electrons' damping isn't calculated, but taken as 0.1 eV. The transitions between bands are smeared by 0.1 eV, and their lifetimes, which would smooth peaks and dips, are left out.", "A reflectance is a flat surface's at normal incidence, and the colour is that of its mirror reflection in daylight. They and ε are means over polarisations. The film is free-standing and has that mean ε, and the sunlight is AM1.5G. The sphere is far smaller than the wavelength, and a value for a range is a mean over photon energy. The dip is the lowest clear local minimum from 390 to 750 nm, and its place is only rough.", "The lowest plasmon is taken as the first energy at which ε₁ rises through zero with an ε₂ under 2, or under 5 if that zero is sharp. The strongest peak of energy loss can lie far higher. Over 8 eV ε₁ often grazes zero, so the plasmon can be many eV wide, and another zero could have counted. Its energy hasn't been tested against measurement."], "caution": "The crystal's structure or ground state is in some doubt; see the notes after the results.", "structure": {"origin_choice": 2, "cell": {"a": 7.983}, "sites": [["Ca", "8a", 0.125, 0.125, 0.125], ["Al", "16d", 0.5, 0.5, 0.5]], "relaxed_in": "r²SCAN", "starting_structure": "a measured one from the Crystallography Open Database"}, "values": {"unscreened_plasma_energy_of_free_electrons_eV": 6.01, "lowest_plasmon_eV": 13.26, "interband_onset_eV": null, "reflectance_percent": {"450 nm": 62, "550 nm": 49, "633 nm": 58, "650 nm": 60}, "permittivity_at_633_nm": {"ε1": -6.1, "ε2": 14}, "dip_in_reflectance": {"wavelength_nm": 540, "reflectance_percent": 48}, "interband_ε2": {"0.5 eV": 53, "0.75 eV": 35, "1 eV": 30, "1.25 eV": 19, "1.5 eV": 15, "2 eV": 13, "3 eV": 12, "5 eV": 4.6}, "plasmonic_quality_−ε1/ε2_at_633_nm": 0.44, "colour_CIELAB": {"L*": 77, "a*": 8, "b*": -9, "C*": 12}, "sunlight_absorbed_by_an_opaque_piece_percent": 33, "daylight_through_a_10_nm_film_percent": 29, "absorption_of_a_small_sphere_in_water_um2_per_um3": {"400 to 700 nm": 17, "700 to 1350 nm": 5.4}, "mean_interband_ε2_from_800_to_2500_nm": 28}, "ground_state": {"method": "r²SCAN", "program": "dft", "energy_above_hull_meV_per_atom": 0, "magnetic_order": "none"}, "notes_on_the_results": {"notes": ["The mean ε₁ first rises through zero at 2.29 eV, but with an ε₂ of 14 that is too damped to count as a plasmon. The lowest zero that is sharp, or has little loss, is the plasmon at 13.26 eV.", "Up to 8 eV, the mean ε₂ of the transitions between bands has local peaks of 22 at 2.5 eV and 13 at 3.8 eV. It is already over 1 at 0.3 eV, the lowest energy that is looked at, so no onset is given. A clear window, in which it stays under 1 just above the plasmon, is looked for only where the plasmon lies under 5 eV.", "Between 0.5 and 5 eV, a small sphere of it in water absorbs with its most prominent peak at 2.16 eV, where its cross-section for each volume is 18 μm² per μm³ and ε is −2.5 + 13i. By 5 eV that cross-section has risen further, to 78. The sphere's plasmon needs ε₁ near −3.5 and a small ε₂.", "The remaining notes are on the crystal's structure and ground state.", "Learned potentials relaxed some other structures of this formula and put them higher, and DFT didn't calculate them, so one may still be lower."]}, "run_times": {"this_property": ["r²SCAN single point with independent-particle optics (6 atoms, 8×8×8 k-mesh, 47 empty bands): 90 s on 4 vCPUs (Intel Xeon)."]}}